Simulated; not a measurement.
{"formula": "Ti3Fe2Be", "space_group": "P4/mmm", "property": "Mössbauer parameters", "of": {"nucleus": "57Fe"}, "method": {"name": "r²SCAN", "program": "dft", "known_error": "In our tests its isomer shifts missed 37 measured ones by 0.07 mm/s on average, and its splittings were typically a quarter off, but far more in FeSi, FeP and FeSe and where d orbitals are nearly degenerate."}, "notes": ["The parameters are for atoms at rest. Velocities are for the γ ray of 14.41 keV. The splitting has the sign of eQVzz, for the excited level's tabulated quadrupole moment Q of +160 mb (Stone, IAEA, INDC(NDS)-0833, 2021).", "The isomer shift is against α-iron, at room temperature, from the density at the nucleus by a straight line that is fitted to the measured shifts of 37 sites.", "The remaining notes are on the crystal's structure and ground state.", "r²SCAN puts the magnetic metals Cr, Fe and Co too low in energy beside many of their compounds, so one that has been made can seem unstable, most of all where that element is among its competing phases."], "structure": {"cell": {"a": 2.944, "c": 8.749}, "sites": [["Ti", "1a", 0, 0, 0], ["Ti", "2g", 0, 0, 0.3341], ["Fe", "2h", 0.5, 0.5, 0.1689], ["Be", "1d", 0.5, 0.5, 0.5]], "relaxed_in": "r²SCAN", "starting_structure": "a calculated one from the Alexandria database"}, "values": {"sites": {"Fe": {"isomer_shift_mm_per_s": -0.32, "quadrupole_splitting_mm_per_s": -0.04, "Vzz_1e21_V_per_m2": -0.26, "asymmetry": 0, "Vzz_axis": "along c"}}}, "ground_state": {"method": "r²SCAN", "program": "dft", "energy_above_hull_meV_per_atom": 6, "magnetic_order": "none"}, "notes_on_the_results": {"notes": ["By Löwdin's projections, Fe's d orbitals hold 6.96 electrons, and dxy + dx²−y² − (dxz + dyz)/2 − dz² is +0.01, with z along the axis of Vzz. These counts move charge from anions to cations, so they compare only between sites with like neighbours, and to about 0.03 electron. A positive imbalance makes Vzz more positive, but uneven p orbitals, which aren't counted, often outweigh it."]}, "run_times": {"this_property": ["r²SCAN single point with electric field gradients (6 atoms, 5,292 k-points): 11 s on 16 vCPUs (Intel Xeon).", "r²SCAN single point with electric field gradients (6 atoms, 2,250 k-points): 27 s on 4 vCPUs (Intel Xeon).", "r²SCAN single point (6 atoms, 1,152 k-points): 29 s on 4 vCPUs (Intel Xeon).", "Together these used 6.7 vCPU-minutes."]}}